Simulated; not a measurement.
{"material": "P-3m1 SiTe₂(10-10) on Fm-3m Rh₂P(111)", "family": "joints between two conductors", "design": {"substrate": "Rh2P", "film": "SiTe2", "fit": 1}, "method": "One abrupt interface between two stoichiometric slabs in vacuum, at 0 K, with the film strained to the substrate. Indices are on the axes of each space group's standard setting. Each crystal was relaxed beforehand in r²SCAN+rVV10 in VASP. The learned potential PET-MAD ranked its faces and endings, and with D3 chose the arrangement, and but for magnetic metals and some other magnets set the film's thinning and inner displacements and each slab's far face, which DFT holds as they are. r²SCAN+rVV10 in our DFT code (PAW, 480 eV, dipole correction) relaxed up to 6 Å on each side of the interface, and the same atoms of each slab alone, for up to three pairs of endings. The values are those of the pair with the highest work of separation less the cost of its two cuts, which is the potential's less what the bare slabs gain in DFT.", "check_against_measurements": {"summary": "The works were compared with published values for 30 pairs. The 6 pairs of solid elements, whose values rest on estimated surface energies, were 0.27 J/m² off (root mean square), but the 24 of a metal on a carbide, nitride or boride, mostly measured as liquid drops and then raised by 28% (the median by which the solid metals' calculated surface energies exceed their liquids' measured surface tensions), were 1.3 J/m² too high on average, and their differences hardly beat predicting none (1.15 against 1.26 J/m²). The work functions of 41 faces, nearly all of elements, were 0.31 eV off, and 0.11 eV too low on average. Works between other compounds, and the distance, are unchecked. About a fifth of the library was added after this comparison: most of its magnets, ordered alloys and semimetals, every crystal of over 24 atoms, and those with Pr, Nd or a noble gas.", "properties": {"work of separation": {"bar": "missed, with an error in a change of 1.18 J/m², against a bar of 0.45 and 1.44 for predicting no change", "least_change_taken_as_resolved": "1.45 J/m²"}, "contact potential": {"bar": "missed, with an error in a change of 0.41 eV, against a bar of 0.30 and 0.82 for predicting no change", "least_change_taken_as_resolved": "0.45 eV"}}}, "warnings": ["Nothing tests how far the two crystals would react in time, or whether this interface could be grown. Other faces, endings or oxygen contents can give very different values."], "substrate": {"formula": "Rh2P", "space_group": "Fm-3m", "lattice_lengths_A": [5.498, 5.498, 5.498], "face": "(111)", "cells_in_the_ending": 1, "outer_planes_before_relaxing": "Rh, P at 0.8 Å, Rh at 1.6 Å", "on_the_relaxed_bare_face": "each element's outermost atom lies at a depth of 0.0 Å for Rh and 0.7 Å for P", "bare_work_function_eV": 4.71}, "film": {"formula": "SiTe2", "space_group": "P-3m1", "lattice_lengths_A": [3.786, 3.786, 6.783], "face": "(10-10)", "cells_in_the_ending": 1, "outer_planes_before_relaxing": "Te, Si at 1.1 Å, Te at 2.2 Å", "on_the_relaxed_bare_face": "each element's outermost atom lies at a depth of 0.0 Å for Te and 1.5 Å for Si", "note": "The lattice lengths are the unstrained crystal's, and the bare levels the strained film's.", "bare_work_function_eV": 4.75}, "fit": "1 cell of SiTe₂(10-10) on 2 of Rh₂P(111), with [1-210] along [10-1], in 26.2 Å² and 36 atoms; the film is strained by +2.7% and −0.7% in the plane and −1.6% along its normal", "values": {"work_of_separation_J_per_m2": 1.8, "shortest_distance_across_A": 2.33, "contact_potential_eV": 0.04}, "standard_errors": {}, "definitions": {"work_of_separation_J_per_m2": "The energy to part the interface into two relaxed slabs, with the film still strained.", "shortest_distance_across_A": "The shortest distance between an atom of the substrate and one of the film.", "contact_potential_eV": "The film's work function less the substrate's, on the bare faces that join."}, "search": ["the learned potential PET-MAD, with D3's dispersion, relaxed 32 placings, and has a work of separation of 2.04 J/m² for this one", "Rh₂P ends, before relaxing and in one cell of its face, in Rh, P at 0.8 Å, Rh at 1.6 Å", "SiTe₂ ends, before relaxing and in one cell of its face, in Te, Si at 1.1 Å, Te at 2.2 Å"], "other_endings": [], "bonding": "shortest distance across 2.33 Å (Si–Rh, the film's atom first); contacts within 1.17 times their covalent radii and 0.7 Å of both atoms' shortest: Si–Rh 3.8 per nm² at 2.33 Å, Te–Rh 19.1 per nm² at 2.60–3.09 Å", "structure": {"cell_A": [[3.888, 0.0, 0.0], [0.0, 6.734, 0.0], [0.0, 0.0, 38.4]], "symbols": "Rh P Rh Rh P Rh Rh P Rh Rh P Rh Rh P Rh Rh P Rh Rh P Rh Rh P Rh Te Si Te Te Si Te Te Si Te Te Si Te", "substrate_atoms": 24, "positions_from_the_learned_potential_A": [[0.0, 2.24, 6.99], [0.0, 6.73, 7.72], [1.95, 1.12, 8.53], [0.0, 6.73, 10.09], [1.94, 1.12, 10.88], [0.0, 2.24, 11.67], [1.94, 1.12, 13.26], [3.89, 2.25, 14.02], [3.89, 0.01, 14.82], [3.89, 2.26, 16.43], [3.89, 0.06, 17.13], [1.94, 1.06, 18.09], [1.95, 5.61, 6.99], [1.95, 3.36, 7.72], [0.0, 4.49, 8.53], [1.94, 3.37, 10.09], [3.89, 4.49, 10.88], [1.94, 5.61, 11.67], [3.89, 4.49, 13.26], [1.94, 5.61, 14.03], [1.94, 3.36, 14.82], [1.94, 5.6, 16.42], [1.94, 3.32, 17.16], [3.89, 4.48, 18.13], [3.11, 2.26, 31.41], [1.18, 2.92, 29.9], [0.42, 5.12, 28.94], [1.8, 1.78, 27.71], [0.01, 3.57, 26.71], [1.88, 5.13, 25.63], [3.83, 1.87, 24.54], [1.93, 3.52, 23.63], [3.88, 5.03, 22.35], [1.94, 1.89, 20.77], [3.88, 3.5, 20.25], [1.94, 5.62, 19.54]], "relaxed_positions_A": [[0.0, 2.24, 6.99], [0.0, 6.73, 7.72], [1.95, 1.12, 8.53], [0.0, 6.73, 10.09], [1.94, 1.12, 10.88], [0.0, 2.24, 11.67], [1.94, 1.12, 13.26], [3.89, 2.24, 14.03], [3.89, -0.01, 14.83], [3.89, 2.26, 16.45], [3.89, 0.06, 17.13], [1.95, 1.03, 18.1], [1.95, 5.61, 6.99], [1.95, 3.36, 7.72], [0.0, 4.49, 8.53], [1.94, 3.37, 10.09], [3.89, 4.49, 10.88], [1.94, 5.61, 11.67], [3.89, 4.49, 13.26], [1.94, 5.6, 14.04], [1.94, 3.37, 14.83], [1.94, 5.59, 16.47], [1.94, 3.31, 17.15], [3.89, 4.44, 18.17], [3.09, 2.11, 31.51], [1.16, 2.77, 30.0], [0.4, 4.97, 29.04], [1.78, 1.63, 27.81], [-0.01, 3.42, 26.81], [1.86, 4.98, 25.74], [3.81, 1.72, 24.64], [1.91, 3.39, 23.67], [3.87, 4.98, 22.41], [1.94, 1.84, 20.77], [3.88, 3.47, 20.28], [1.94, 5.61, 19.56]], "largest_force_eV_per_A": 0.075}, "run_times": ["structure search with the learned potential PET-MAD and D3 (36 atoms): 90 s on 16 vCPUs (AMD EPYC).", "r²SCAN+rVV10 relaxation of a slab in our DFT code, 3 runs (12 to 36 atoms): 20 to 66 s each on 16 vCPUs (AMD EPYC).", "r²SCAN+rVV10 single point of a slab in our DFT code, 3 runs (12 to 36 atoms): 20 to 83 s each on 16 vCPUs (Intel Xeon)."]}